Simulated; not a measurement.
{"formula": "Pb5V3O12Cl", "space_group": "P6_3/m", "property": "Bader charges", "method": {"name": "r²SCAN, with Bader's analysis of the density", "program": "our DFT code", "known_error": "In our tests on over 100 crystals, our DFT code's and VASP's mean charges of an element differed by 0.01 e in the median, and by about 0.3 e at most, in perchlorates, where our DFT code's match a calculation with all the electrons."}, "notes": ["A Bader charge is not an oxidation state: in a salt it's usually smaller, and in an alloy it also counts how the atoms share the space.", "Our own script averages the atoms' charges, and gives any maximum of the density on a bond between two like atoms of a non-metal or metalloid to those atoms.", "The values leave out spin–orbit coupling.", "The remaining notes are on the crystal's structure and ground state.", "In our tests on thirteen oxides of pentavalent V, the gap in r²SCAN was from 13% narrower than the measured one to 30% wider, and more often wider.", "With spin–orbit coupling a gap in r²SCAN is usually too narrow, so it needn't be nearer the real one than the gap without."], "caution": "The crystal's structure or ground state is in some doubt; see the notes after the results.", "values": {"mean_charges_e": {"Pb": 1.5, "V": 2.22, "O": -1.12, "Cl": -0.74}, "mean_basin_volumes_Å3": {"Pb": 21.4, "V": 7.6, "O": 15.5, "Cl": 27.4}}, "structure": {"cell": {"a": 10.443, "c": 7.264}, "sites": [["Pb", "4f", "1/3", "2/3", 0.0091], ["Pb", "6h", 0.2613, 0.0256, 0.25], ["V", "6h", 0.4132, 0.3858, 0.25], ["O", "6h", 0.1602, 0.656, 0.25], ["O", "6h", 0.5176, 0.1224, 0.25], ["O", "12i", 0.0877, 0.3591, 0.5634], ["Cl", "2b", 0, 0, 0]], "relaxed_in": "r²SCAN", "starting_structure": "a measured one from the Crystallography Open Database"}, "ground_state": {"method": "r²SCAN", "program": "our DFT code", "energy_above_hull_meV_per_atom": 0, "magnetic_order": "none"}, "notes_on_the_results": {"notes": ["The remaining notes are on the crystal's structure and ground state.", "The ground state's band edges weren't searched for again with spin–orbit coupling, so its gap with that may be too wide."]}, "run_times": {"this_property": ["Our DFT code, r²SCAN single point with Bader charges (42 atoms, 80 k-points): 27 s on 16 vCPUs (AMD EPYC)."]}}